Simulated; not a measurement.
{"formula": "K2CaMnCl6", "space_group": "R-3", "property": "band gap", "method": {"name": "HSE06, without phonons or spin–orbit coupling", "program": "dft"}, "notes": ["Whether the gap is direct is judged in the zone of the magnetic cell, which is twice as large as the crystal's primitive cell and folds its bands.", "Excitations within a partly filled d shell can absorb light far below this gap.", "The remaining notes are on the crystal's structure and ground state.", "r²SCAN+U+rVV10 can choose the wrong magnetic order, or give one to a crystal that really has none."], "values": {"band_gap_eV": 5.8, "gap_type": "direct", "least_direct_gap_eV": 5.8, "sizes_of_the_largest_moments_within_atomic_spheres_μB": {"Mn": 4.5}}, "structure": {"cell": {"a": 7.293, "c": 17.299}, "sites": [["K", "6c", 0, 0, 0.2584], ["Ca", "3a", 0, 0, 0], ["Mn", "3b", 0, 0, 0.5], ["Cl", "18f", 0.0141, 0.4321, 0.2489]], "relaxed_in": "r²SCAN+U+rVV10 (U = 1.7 eV on Mn)", "starting_structure": "a calculated one from the Alexandria database"}, "ground_state": {"method": "r²SCAN+U+rVV10", "program": "dft", "energy_above_hull_meV_per_atom": 23, "band_gap_eV": 4.92, "magnetic_order": "antiferromagnetic"}, "notes_on_the_results": {"notes": ["The remaining notes are on the crystal's structure and ground state.", "The spins lie 7.1 Å or more apart and hardly couple, so they would be paramagnetic at all but the lowest temperatures."], "on_the_method": {"known_error": "We have no test on such salts of divalent manganese, and in our tests on ten ionic halides without moments, to which it gave 4 to 6 eV, HSE06 was 1.1 to 2.6 eV narrower than the measured band gap."}}, "run_times": {"this_property": ["HSE06 single point with band energies (20 atoms, 16 k-points, bands at 3 k-points, spin-polarised): 41 s on 16 vCPUs (AMD EPYC)."]}}